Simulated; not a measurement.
{"formula": "BiCoVO5", "space_group": "P-1", "property": "relaxed structure and formation energy", "method": {"name": "r²SCAN+U (U = 2.3 eV on Co and 1 eV on V)", "program": "dft", "known_error": "On oxides and halides with a U in our tests, it missed measured formation enthalpies by 0.03 eV per atom and volumes by 1% on average. Its competing phases and elements may have used any of our builds. Put on one zero, their energies agreed within 0.13 meV per atom in nine of ten, but about one magnetic run in fifty ended in another state."}, "notes": ["The values with spin–orbit coupling rest on a further run, with no atom moved and the spins started along c. All the others leave it out. In our tests on four compounds of Pb, formation energies lay 0.12 eV per atom below measured enthalpies on average without the coupling, and 0.03 below with it.", "The hull is built from a list of measured and predicted phases of these elements, in the same method. Most of those were relaxed by a learned potential and then loosely by DFT, which in a few left the potential's cell as it was.", "The energies of the metals with a U, and of O₂, F₂ and Cl₂, each have a shift that is fitted to measured formation enthalpies.", "A label such as O1 counts that element's sites, in the structure's order.", "The formation energy is relative to rhombohedral Bi, Co's fitted energy, V's fitted energy and O₂'s fitted energy.", "Our list of phases has no other structure of this formula, so none was compared.", "Its gap is called direct or indirect in the zone of the magnetic cell, which is twice as large as the crystal's primitive cell and folds its bands.", "In our tests on oxides, the gap in r²SCAN with a U missed measured ones by 0.5 eV on average, and was about as often too wide as too narrow.", "r²SCAN+U can choose the wrong magnetic order, or give one to a crystal that really has none."], "caution": "Some of these results are doubtful; see the notes after them.", "values": {"formation_energy_eV_per_atom": -1.863, "energy_above_hull_meV_per_atom": 0, "band_gap_eV": 2.67, "gap_is_direct": false, "least_direct_gap_eV": 2.77, "density_g_per_cm3": 6.07, "volume_Å3_per_atom": 13.64, "magnetic_order": "antiferromagnetic", "kind_of_order_is_decided_in_this_method": true, "net_moment_μB_per_formula_unit": 0.0, "formation_energy_with_spin_orbit_eV_per_atom": -1.807, "band_gap_with_spin_orbit_eV": 2.62, "dimensions_of_bonding": 3, "is_polar": false, "nearest_neighbours_Å": {"V–O": 1.67, "Co–O": 2.04, "Bi–O": 2.1}, "neighbours": {"Bi": "5 O at 2.10 to 2.33 Å", "Co": "6 O at 2.04 to 2.24 Å [CoO₆ octahedron, angles 80 to 101°]", "V": "4 O (1 at 1.67, 2 at 1.73 and 1 at 1.74 Å) [VO₄ tetrahedron]", "O1, O2 and O5": "1 V at 1.73 to 1.74 Å, 1 Co at 2.08 to 2.24 Å and 1 Bi at 2.31 to 2.33 Å", "O3": "2 Co at 2.05 and 2.18 Å and 2 Bi at 2.10 and 2.28 Å", "O4": "1 V at 1.67 Å and 1 Co at 2.04 Å (V–O–Co 129°)"}, "shortest_distances_of_other_pairs_Å": {"Co–Co": 3.25, "Bi–Co": 3.34, "Co–V": 3.35, "Bi–Bi": 3.46, "Bi–V": 3.48, "V–V": 3.86}, "lowest_mixture_of_other_formulas": [{"formula": "Bi4V2O11", "space_group": "P1", "share_of_atoms": 0.531, "formation_energy_eV_per_atom": -1.861, "structure_is_from": "the Materials Project"}, {"formula": "Co3V2O8", "space_group": "Cmce", "share_of_atoms": 0.406, "formation_energy_eV_per_atom": -1.917, "structure_is_from": "the Materials Project"}, {"formula": "CoO", "space_group": "P6_3mc", "share_of_atoms": 0.062, "formation_energy_eV_per_atom": -1.233, "structure_is_from": "the Materials Project"}], "energy_above_that_mixture_meV_per_atom": -18}, "structure": {"cell": {"a": 5.251, "b": 6.881, "c": 6.949, "alpha": 110.25, "beta": 107.5, "gamma": 96.24}, "sites": [["Bi", "2i", 0.0974, 0.2612, 0.0336], ["Co", "2i", 0.3314, 0.8734, 0.7373], ["V", "2i", 0.3394, 0.3142, 0.6079], ["O", "2i", 0.0792, 0.2793, 0.3673], ["O", "2i", 0.2312, 0.1558, 0.7292], ["O", "2i", 0.2693, 0.0026, 0.0498], ["O", "2i", 0.3818, 0.7494, 0.4418], ["O", "2i", 0.4329, 0.5817, 0.7862]], "relaxed_in": "r²SCAN+U (U = 2.3 eV on Co and 1 eV on V)", "before_relaxation": {"source": "a calculated one from the Open Quantum Materials Database", "space_group": "P-1", "cell": {"a": 5.205, "b": 6.809, "c": 6.875, "alpha": 110.17, "beta": 108.62, "gamma": 95.13}, "sites": [["Bi", "2i", 0.0822, 0.2617, 0.0223], ["Co", "2i", 0.3276, 0.8674, 0.734], ["V", "2i", 0.3444, 0.3168, 0.613], ["O", "2i", 0.0803, 0.2872, 0.3653], ["O", "2i", 0.2226, 0.1475, 0.7225], ["O", "2i", 0.2724, 0.0023, 0.0546], ["O", "2i", 0.3606, 0.7439, 0.4265], ["O", "2i", 0.4313, 0.5862, 0.8]]}}, "notes_on_the_results": {"notes": ["DFT reaches this structure both by itself and after a learned potential has taken the relaxation's first steps. No distortion of lower symmetry was looked for, except any that an order of spins or orbitals brings, so the crystal may be unstable against one.", "The lowest orders that were compared lie within 1 meV per magnetic atom of each other, so in this method the crystal would order only below about 10 K, if at all, unless other pairs of spins couple more strongly.", "Through its 5 O, Bi shares edges with 1 Bi and 3 Co, and corners with 1 Co and 3 V. Through its 6 O, Co shares edges with 3 Bi and 1 Co, and corners with 1 Bi and 4 V. Through its 4 O, V shares corners with 3 Bi and 4 Co.", "The CoO in the mixture lies 4 meV per atom below its usual form, which is in space group Fm-3m (COD 1533087).", "Occupations of the d shells' natural orbitals, out of 1 for each spin, with U = 2.3 eV on Co and 1 eV on V: Co, majority 1.00 × 3, 0.99 × 2 and minority 0.99 × 2, 0.12, 0.10, 0.04; V, majority 0.36, 0.34 × 2, 0.30, 0.29 and minority 0.36, 0.34 × 2, 0.30, 0.28.", "The electrons with a U may settle in several states, and this is the lowest that a search found in this cell."]}, "run_times": {"relaxation_and_ground_state": ["The learned potential PET-OMat, first guess at the structure, which DFT may not use (16 atoms): 12 s on 4 vCPUs (Intel Xeon).", "r²SCAN+U single point, 26 runs (spin-polarised): from 9 s (32 atoms, 18 k-points, light settings) to 63 s (32 atoms, 105 k-points) on 16 vCPUs (AMD EPYC), summing to 9.3 min.", "r²SCAN+U single point, 7 runs (16 atoms, 36 k-points, light settings): from 9 s to 44 s (spin-polarised) on 4 vCPUs (AMD EPYC), summing to 3.6 min.", "r²SCAN+U search for the lowest filling of the orbitals, 3 runs (spin-polarised, light settings): from 83 s (32 atoms, 8 k-points) to 3.6 min (16 atoms, 12 k-points) on 4 vCPUs (AMD EPYC), summing to 6.6 min.", "r²SCAN+U relaxation, 2 runs (16 atoms, spin-polarised): 27 s (36 k-points, 6 steps) and 43 s (48 k-points, 8 steps) on 16 vCPUs (AMD EPYC).", "r²SCAN+U single point with band energies, 4 runs (32 atoms, spin-polarised): from 19 s (18 k-points, bands at 15 k-points) to 84 s (105 k-points, bands at 125 k-points) on 16 vCPUs (AMD EPYC), summing to 3.5 min.", "r²SCAN+U+SOC single point with band energies (32 atoms, 18 k-points, bands at 15 k-points): 77 s on 16 vCPUs (AMD EPYC).", "Together these used 4.8 vCPU-hours."]}}